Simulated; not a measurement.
{"step": "HCl* → Cl* + H*", "face": "ZrSi₂(021)", "about": "Part of a network of reactions for the thermal atomic layer deposition of ZrSi2 on itself. The slab was cut from the crystal at rev-vdW-DF2's lattice (a = 3.698, b = 14.789, c = 3.674 Å), and is 8.9 Å thick, with its lowest 56% of atoms held and Si outermost. In rev-vdW-DF2 it had the lowest surface energy, by only 2.8%, of 36 endings of 9 low-index faces that aren't polar, each in its smallest cell, at chemical potentials midway between those of the film's equilibria with its two neighbouring solids. In rev-vdW-DF2's tests of this slab with Cl, CO and an adatom, a finer k-mesh than the energies' moved an energy of adsorption by up to 0.02 eV (1.3%), a wider cell (where the site was the same) by 0.03 eV (2.3%), and more held layers by 0.10 eV (7.1%), where the percentages are of those energies' mean size. By rev-vdW-DF2's static energies this ending would take up more Si even at the film's Si-poor limit, so a lone fragment here binds to a face that would probably be partly covered.", "method": "Plane-wave PAW DFT in our DFT code. rev-vdW-DF2 made the structures and vibrations, from starts that learned potentials proposed, and r²SCAN+rVV10, optB88-vdW and RPBE are single points on those structures. optB88-vdW is close kin to rev-vdW-DF2, so their agreement shows little, and RPBE has no dispersion, so it binds large fragments too weakly. A star marks what is adsorbed. Each fragment is alone in its cell on a clean face, where a film that grows is crowded and rough. Energies are electronic, with no zero-point energy unless they say so. The slab is Zr18Si36, with its lowest 30 atoms held, in a cell of 0.92 nm² by 25 Å, with a dipole correction. Its k-mesh is 2×2 shifted for structures and 3×3 for energies, which are extrapolated from a Gaussian smearing of 0.2 eV. Each energy had a search for lower electronic states. rev-vdW-DF2's also tested for a magnet, and the other methods have spin only where it found one. Wavenumbers are with the slab held still, so by the reduced mass the stretch of a bond to one of its atoms is too low, by up to about half where that atom is much the lighter. Reactants and products are each at their lowest found, and apart, from runs that aren't among those timed here. Free molecules and solids were relaxed in rev-vdW-DF2 too, in cells and meshes of their own, and each method has one cutoff for them and the slab. Atoms count as bonded within 1.22 times the sum of their covalent radii plus 0.1 Å, and hollows of different stacking aren't told apart.", "search": "The learned potential PET-MAD began 18 scans and 40 guesses with the bonds half made, and refined the lowest, which it also tried at 24 other places. Another learned potential climbed from 32 copies of the lowest tops. DFT tried 4 of the lowest paths, and a lower one may exist. Moves between sites and conformers are taken to be faster than the step. One calculator jumped between all these structures, which is the likely cause of any warning on its trajectory's energy.", "known_errors": ["Against 15 barriers of small molecules on Ru, Rh, Ir and NiAl, derived from measurements (three are those of functionals that match molecular beams, one of them RPBE), the mean absolute error was 0.41 eV (46% of the mean size) in rev-vdW-DF2, 0.50 (55%) in r²SCAN+rVV10, 0.35 (39%) in optB88-vdW and 0.16 (18%) in RPBE. On average rev-vdW-DF2 put the 7 from the gas 0.56 eV (77%) too low, the 5 splittings on the surface 0.29 eV (31%) too low and the 3 recombinations 0.28 eV (22%) too high. In rev-vdW-DF2, 29 differences between them of over 0.2 eV (0.87 on average) were 58% off, and 86% had the right sign. So rev-vdW-DF2 missed our pass mark (0.2 eV and 25%, with differences under 50% off and 85% right in sign). RPBE met it. Trends between faces are barely tested. No measured case had a halogen, a precursor or a large ligand, or was on Mo or a silicide.", "A random 162 steps were searched again on PET-MAD alone, about three times as hard and from another seed. In rev-vdW-DF2 its top was over 0.1 eV lower (about 14% of a typical barrier) in 24, and that much higher in 11. Only 10 of the lower ones were converged saddles that lead to the products, and those were at most 0.5 eV lower.", "As a test of the program alone, VASP made r²SCAN+rVV10 single points on the same structures for 1099 steps of smaller fragments without spin. Its barriers differed from our DFT code's by a mean 0.004 eV (0.6% of their mean size), and by at most 0.03."], "outcome": "The top is a saddle that was converged on DFT's forces, with a negative curvature along its mode. DFT relaxations from its two sides gave the structures before and after it. Those could stop at 0.05 eV/Å, so either may be a shelf and no true minimum. The saddle's mode hardly changes the reacting Cl–H distance, so it's mainly another motion, such as a turn, a slide or an approach to the slab.", "top_above_the_reactants_eV": {"rev-vdW-DF2": 0.05, "r²SCAN+rVV10": 0.05, "optB88-vdW": 0.04, "RPBE": -0.03, "range": "0.08 eV, of values near zero (0.01 eV without RPBE)"}, "top_above_the_free_molecule_eV": {"rev-vdW-DF2": -0.18, "r²SCAN+rVV10": -0.19, "optB88-vdW": -0.2, "RPBE": 0.15, "range": "0.35 eV, 194% of their mean size (0.02 eV without RPBE)", "signs": "differ, but only by RPBE's"}, "reaction_energy_eV": {"rev-vdW-DF2": -2.0, "r²SCAN+rVV10": -2.19, "optB88-vdW": -1.99, "RPBE": -1.85, "range": "0.34 eV, 17% of their mean size (0.20 eV without RPBE)", "signs": "agree"}, "rates": {"about": "By transition-state theory, at kT/h over the highest in free energy of the top and the two sides, with no tunnelling, diffusion or count of equivalent paths. Where two fragments meet, a constant is per site, and is to be multiplied by both coverages. The adsorbate's atoms vibrate harmonically on a rigid slab, with imaginary modes and those under 50 cm⁻¹ raised to that, which understates the entropy of what is loosely bound.", "°C": [200, 300, 400], "forward": "In every method its free energy only falls, so it's at the theory's ceiling of kT/h, about 1e13 per s.", "backward": {"rev-vdW-DF2_zero_point_change_to_the_top_eV": -0.02, "rev-vdW-DF2_prefactor_over_the_top_at_300_°C_per_s": "2.5e+14", "log10_rate_constant_per_s": {"rev-vdW-DF2": [-7.4, -3.5, -0.8], "r²SCAN+rVV10": [-9.5, -5.3, -2.3], "optB88-vdW": [-7.3, -3.4, -0.7], "RPBE": [-5.8, -2.2, 0.3], "range": [3.7, 3.1, 2.6], "range_without_RPBE": [2.2, 1.9, 1.6]}}, "from_the_gas": {"about": "Of an ideal gas that is trapped at every collision, and then either leaves or takes this step, on 15 sites a nm².", "collisions_per_site_and_s_at_10_Pa": [13000.0, 12000.0, 11000.0], "log10_chance_per_collision": {"rev-vdW-DF2": [-0.2, -0.2, -0.3], "r²SCAN+rVV10": [-0.1, -0.2, -0.2], "optB88-vdW": [-0.1, -0.2, -0.2], "RPBE": [-4.0, -3.5, -3.0], "range": [3.9, 3.3, 2.8], "range_without_RPBE": [0.1, 0.0, 0.1]}}}, "in_rev-vdW-DF2": {"apart": {"HCl*": "Cl to 1 Zr", "Cl*": "Cl to 1 Si and 1 Zr", "H*": "H to 1 Si and 1 Zr"}, "along_the_path": {"before": {"eV_against_the_top_on_the_structures_mesh": -0.03, "parting_Cl1–H2_Å": 1.3, "bonded": "Cl to 1 Zr"}, "top": {"eV_against_the_top_on_the_structures_mesh": 0.0, "parting_Cl1–H2_Å": 1.3, "bonded": "no bond to the slab"}, "after": {"eV_against_the_top_on_the_structures_mesh": -1.52, "parting_Cl1–H2_Å": 2.9, "bonded": "Cl to 1 Si and 1 Zr; H to 1 Si and 1 Zr"}}, "at_the_top": {"bonds_to_the_slab_Å": "none, and the nearest contact is 2.85 Å", "own_bonds_Å": {"Cl1–H2": 1.3}, "bader_charge_e": -0.04, "bader_charges_e": {"Cl1": -0.32, "H2": 0.28}, "work_function_eV": {"clean": 4.95, "with_it": 4.8}, "largest_move_of_a_slab_atom_Å": 0.1, "wavenumbers_cm-1": "155i 40 49 66 215 2669", "structure_Å": "Cl1 0.00 0.00 2.28; H2 0.49 1.17 1.99"}}, "notes": ["In RPBE the reactant lies above the free molecule at this structure, so that method's rates here mean little.", "No barrier was sought between the gas and its adsorbed state.", "In RPBE the top lies below the reactants or the products, so the barrier is only the rise to the higher of those."], "run_times": ["a search for a fragment's poses with the learned potential PET-MAD (56 atoms): 108 s on 16 vCPUs (Intel Xeon).", "a search for a step's saddles with the learned potential PET-MAD (56 atoms): 447 s on 16 vCPUs (AMD EPYC).", "rev-vdW-DF2 search for a saddle and its ends in our DFT code, with the learned potential PET-MAD choosing the steps, 2 runs (56 atoms): 114 to 844 s each on 16 vCPUs (AMD EPYC, Intel Xeon).", "rev-vdW-DF2 relaxation of a slab in our DFT code (54 atoms): 18 s on 16 vCPUs (AMD EPYC).", "rev-vdW-DF2 single point on a slab in our DFT code, with a search for lower electronic states, 3 runs (54 to 56 atoms): 11 to 220 s each on 16 vCPUs (AMD EPYC, Intel Xeon).", "r²SCAN+rVV10 single point on a slab in our DFT code, with a search for lower electronic states, 2 runs (54 to 56 atoms): 105 to 193 s each on 16 vCPUs (Intel Xeon).", "optB88-vdW single point on a slab in our DFT code, with a search for lower electronic states, 2 runs (54 to 56 atoms): 50 to 53 s each on 16 vCPUs (Intel Xeon).", "RPBE single point on a slab in our DFT code, with a search for lower electronic states, 2 runs (54 to 56 atoms): 16 to 34 s each on 16 vCPUs (AMD EPYC, Intel Xeon).", "searches for saddles and their ends with a learned potential, and not DFT (56 atoms): 24 s on one shared H100.", "rev-vdW-DF2 force constants of an adsorbate by finite differences in our DFT code (56 atoms): 87 s on 16 vCPUs (AMD EPYC)."]}